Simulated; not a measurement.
{"formula": "Ru2Ir3Zn", "space_group": "P4/mmm", "property": "orbital make-up of the electronic states", "method": {"name": "r²SCAN, with Löwdin's projections of the states", "program": "our DFT code", "known_error": "In our tests on 61 crystals, our DFT code and VASP agreed within 0.05 eV on a centre and 1 point on a share nine times in ten, but another choice of orbitals often changes a share by 10 to 60% of itself, and typically moves a centre by 0.1 eV, or by 0.3 for an early metal's d and 0.7 for a metal's p."}, "notes": ["Our DFT code projects the states on free atoms' orbitals, made orthogonal by Löwdin's method, and our own script averages over energy, so counts and shares are approximate.", "A shell's centre is the mean energy of the middle 80% of its filled states, over all its element's atoms, and its marks are the means around their 10% and 90% points. Its count includes its share of the bonds, so a formally empty shell has one too.", "In our tests against measurement (in arXiv:1505.05245 and arXiv:2007.11150), r²SCAN put the d states of Zn and Cd 1.6 to 3.2 eV too high.", "Energies are from the Fermi level, and states are counted down to −12 eV, or −17 for Zn 3d. A shell may have gaps between its marks, so its centre is a mean and needn't be a level. Weight in a distant band can pull a mark far out, and the centre too.", "Densities of states are of both spins, and are converged to about 5%, except beside narrow peaks and in dips. Those at the Fermi level are averaged over about 0.1 eV, so beside a steep edge they take in its tail.", "The rest of the states lies in shells that aren't named, such as most elements' outer s, or in no orbital, as between the atoms. Most metals' empty p shells aren't projected on, so their neighbours' counts and shares take in part of that weight.", "These states are calculated without spin–orbit coupling, which would split Ir 5d."], "structure": {"cell": {"a": 2.711, "c": 11.32}, "sites": [["Ru", "2g", 0, 0, 0.1704], ["Ir", "1c", 0.5, 0.5, 0], ["Ir", "2h", 0.5, 0.5, 0.3298], ["Zn", "1b", 0, 0, 0.5]], "relaxed_in": "r²SCAN", "starting_structure": "a calculated one from the Alexandria database"}, "values": {"filled_shells": {"Ru 4d": {"electrons_per_atom": 7.1, "centre_eV": -3.43, "lower_mark_eV": -6.2, "upper_mark_eV": -0.7}, "Ir 5d": {"electrons_per_atom": 7.9, "centre_eV": -3.56, "lower_mark_eV": -6.3, "upper_mark_eV": -0.9}, "Zn 3d": {"electrons_per_atom": 10.0, "centre_eV": -7.4, "lower_mark_eV": -7.9, "upper_mark_eV": -6.3}}, "states_at_the_fermi_level_per_eV_per_atom": 0.64, "mean_states_per_eV_per_atom_in_ranges_from_the_fermi_level": {"−1.5 to 0 eV": 0.88, "−0.3 to 0 eV": 0.7, "0 to 0.3 eV": 0.67, "0 to 1.5 eV": 0.92}, "shares_at_the_fermi_level_percent": {"Ir 5d": 48, "Ru 4d": 42, "Zn 3d": 1, "the rest": 10}, "states_at_the_fermi_level_per_eV_per_atom_of_its_element": {"Ru 4d": 0.8, "Ir 5d": 0.61, "Zn 3d": 0.019}}, "ground_state": {"method": "r²SCAN", "program": "our DFT code", "energy_above_hull_meV_per_atom": 24, "magnetic_order": "none"}, "notes_on_the_results": {"notes": ["Within 1.5 eV of the Fermi level the density of states, per eV and atom and averaged over about 0.1 eV, is highest (1.22) at +1.25 eV. Within 1.5 eV of the Fermi level it is lowest (0.64) at the Fermi level."]}, "run_times": {"this_property": ["Our DFT code, r²SCAN single point with density of states (6 atoms, 676 k-points, 3,456-point k-mesh for the density of states): 32 s on 4 vCPUs (AMD EPYC)."]}}